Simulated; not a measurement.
{"formula": "MgCdSe2", "space_group": "Cm", "property": "refractive index and optical absorption", "method": {"name": "r²SCAN+rVV10 by independent particles, moved to HSE06's gap, without excitons, local fields, phonons or spin–orbit coupling", "program": "dft", "known_error": "In our tests on 54 crystals with direct gaps over 1.2 eV, it missed the refractive index measured below the gap by 3% on average, while Abbe numbers were about a quarter too high, and absorption near the edge was often only half the measured."}, "notes": ["The onsets share the error of HSE06's gap. In our tests on 150 semiconductors to which it gave 1 to 4 eV, HSE06 missed the measured gap by 0.3 eV on average, and was up to about 1 eV too narrow in ionic ones.", "The remaining notes are on the crystal's structure and ground state.", "The gap in r²SCAN+rVV10 is typically 20 to 30% too narrow, by our tests."], "caution": "Some of these results are doubtful; see the notes after them.", "values": {"refractive_index_at_long_wavelengths": 2.27, "electronic_permittivity": 5.14, "refractive_index_at_589_nm": 2.42, "refractive_index_at_589_nm_by_polarisation": {"along a": 2.41, "perpendicular to the ab plane": 2.42, "along b": 2.43}, "birefringence_at_long_wavelengths": 0.007, "birefringence_at_589_nm": 0.015, "abbe_number": null, "onset_of_direct_absorption_at_1_per_μm_eV": 2.54, "onset_above_band_gap_eV": 0.06, "onset_of_direct_absorption_at_10_per_μm_eV": 3.59, "direct_absorption_at_589_nm_per_μm": 0, "efficiency_of_an_ideal_solar_cell_0.5_μm_thick_by_direct_absorption_percent": 11.5}, "structure": {"cell": {"a": 14.108, "b": 4.259, "c": 7.348, "beta": 100.14}, "sites": [["Mg", "2a", 0, 0, 0], ["Mg", "2a", 0.2521, 0, 0.752], ["Cd", "2a", 0.5024, 0, 0.5028], ["Cd", "2a", 0.7501, 0, 0.2446], ["Se", "2a", 0.068, 0, 0.6984], ["Se", "2a", 0.312, 0, 0.4428], ["Se", "2a", 0.5593, 0, 0.1789], ["Se", "2a", 0.8154, 0, 0.9283]], "relaxed_in": "r²SCAN+rVV10", "starting_structure": "a calculated one from the Alexandria database"}, "ground_state": {"method": "r²SCAN+rVV10", "program": "dft", "energy_above_hull_meV_per_atom": 13, "magnetic_order": "none"}, "notes_on_the_results": {"notes": ["Every transition is moved up by 0.46 eV, which makes the least direct gap 2.48 eV, as in HSE06. That is also its band gap.", "The transition across r²SCAN+rVV10's least direct gap, at Γ, is allowed: its Kane energy 2|p|²/m is 3.51 eV, as a mean over polarisations. Another strong transition lies only 0.07 eV higher, and isn't counted.", "Some polarisation reaches 1 per μm at 2.50 eV, and at 2.58 eV all of them do, a spread of 0.08 eV. The first polarisation lies along b and the last at 46° from c, 90° apart.", "Up to 9 eV, the mean ε₂, smoothed, has peaks of 9.2 at 6.0 eV, 6.9 at 7.4 eV and 8.8 at 8.1 eV.", "The mean index rises by 0.2108 from 656 to 486 nm, for an Abbe number of 6.7, which doesn't count, since the crystal absorbs at or near those wavelengths.", "Sunlight (AM1.5G) offers 6.5 mA/cm² above the band gap of 2.48 eV, of which a film 500 nm thick on a mirror, with no reflection at its front, absorbs 5.8. With only the radiative loss of a perfect absorber with that gap, a film's efficiency would be 11.5%.", "Spin–orbit coupling, which is left out, narrows the band gap by 0.10 eV, and may move the onsets by as much."]}, "run_times": {"this_property": ["HSE06 single point (8 atoms, 48 k-points): 16 s on 16 vCPUs (AMD EPYC).", "r²SCAN+rVV10 single point with independent-particle optics, 2 runs (8 atoms, 80 k-points): 47 s (1 k-point for the optics, 15 empty bands) and 6.2 min (40 empty bands) on 4 vCPUs (AMD EPYC).", "Together these used 32 vCPU-minutes."]}}